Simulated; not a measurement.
{"formula": "CuAg5Ga4", "space_group": "C2/m", "property": "orbital make-up of the electronic states", "method": {"name": "r²SCAN, with Löwdin's projections of the states", "program": "our DFT code", "known_error": "In our tests on 61 crystals, our DFT code and VASP agreed within 0.05 eV on a centre and 1 point on a share nine times in ten, but another choice of orbitals often changes a share by 10 to 60% of itself, and typically moves a centre by 0.1 eV, or by 0.3 for an early metal's d and 0.7 for a metal's p."}, "notes": ["Our DFT code projects the states on free atoms' orbitals, made orthogonal by Löwdin's method, and our own script averages over energy, so counts and shares are approximate.", "A shell's centre is the mean energy of the middle 80% of its filled states, over all its element's atoms, and its marks are the means around their 10% and 90% points. Its count includes its share of the bonds, so a formally empty shell has one too.", "Energies are from the Fermi level, and states are counted down to −12 eV, or −17 for Ga 4s and Ga 4p. A shell may have gaps between its marks, so its centre is a mean and needn't be a level. Weight in a distant band can pull a mark far out, and the centre too.", "Densities of states are of both spins, and are converged to about 5%, except beside narrow peaks and in dips. Those at the Fermi level are averaged over about 0.1 eV, so beside a steep edge they take in its tail.", "The rest of the states lies in shells that aren't named, such as most elements' outer s, or in no orbital, as between the atoms. Most metals' empty p shells aren't projected on, so their neighbours' counts and shares take in part of that weight."], "structure": {"cell": {"a": 14.123, "b": 2.937, "c": 8.188, "beta": 96.93}, "sites": [["Cu", "2a", 0, 0, 0], ["Ag", "2c", 0, 0, 0.5], ["Ag", "4i", 0.3111, 0, 0.4058], ["Ag", "4i", 0.3535, 0, 0.7675], ["Ga", "4i", 0.1852, 0, 0.9087], ["Ga", "4i", 0.4601, 0, 0.2262]], "relaxed_in": "r²SCAN", "starting_structure": "a calculated one from the Alexandria database"}, "values": {"filled_shells": {"Cu 3d": {"electrons_per_atom": 9.7, "centre_eV": -3.43, "lower_mark_eV": -4.5, "upper_mark_eV": -2.6}, "Ag 4d": {"electrons_per_atom": 9.8, "centre_eV": -4.96, "lower_mark_eV": -6.1, "upper_mark_eV": -3.7}, "Ga 4s": {"electrons_per_atom": 1.2, "centre_eV": -6.45, "lower_mark_eV": -10.4, "upper_mark_eV": -1.3}, "Ga 4p": {"electrons_per_atom": 2.4, "centre_eV": -4.06, "lower_mark_eV": -8.6, "upper_mark_eV": -0.7}}, "states_at_the_fermi_level_per_eV_per_atom": 0.27, "mean_states_per_eV_per_atom_in_ranges_from_the_fermi_level": {"−1.5 to 0 eV": 0.31, "−0.3 to 0 eV": 0.29, "0 to 0.3 eV": 0.29, "0 to 1.5 eV": 0.27}, "shares_at_the_fermi_level_percent": {"Ga 4p": 48, "Ga 4s": 14, "Ag 4d": 9, "Cu 3d": 3, "the rest": 27}, "states_at_the_fermi_level_per_eV_per_atom_of_its_element": {"Cu 3d": 0.08, "Ag 4d": 0.047, "Ga 4s": 0.097, "Ga 4p": 0.32}}, "ground_state": {"method": "r²SCAN", "program": "our DFT code", "energy_above_hull_meV_per_atom": 115, "magnetic_order": "none"}, "notes_on_the_results": {"notes": ["Within 1.5 eV of the Fermi level the density of states, per eV and atom and averaged over about 0.1 eV, is highest (0.34) at −1.10 eV. Within 1.5 eV of the Fermi level it is lowest (0.22) at +0.60 eV."]}, "run_times": {"this_property": ["Our DFT code, r²SCAN single point with density of states (10 atoms, 720 k-points, 4,232-point k-mesh for the density of states): 2.9 min on 16 vCPUs (Intel Xeon)."]}}